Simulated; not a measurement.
{"conductor": "RuAl (CsCl type)", "space_group": "Pm-3m (221)", "shape": "a free-standing (110) film", "atoms_in_the_bare_cut's_repeat": "Al3Ru3", "cover_on_the_upper_face": "H", "nominal_thickness_nm_at_r²SCAN's_lattice": 0.63, "series": ["The (110) films of RuAl (CsCl type), with H on the upper face", "Covers on the 0.63 nm (110) film of RuAl (CsCl type)"], "about": "The ballistic conductance counts the channels that are open along the current, with the atoms at rest. It's the most that this perfect periodic structure could pass, with ideal contacts, and isn't a resistivity: a real line conducts far less once it's longer than a mean free path, and roughness can scatter its surface's states most.", "method": "Plane-wave PAW DFT in VASP, in r²SCAN, PBEsol and RPBE, at 450 eV, with the datasets H, Al and Ru_pv, about 13 Å of vacuum and no dipole correction. The structure is r²SCAN's, and in PBEsol and RPBE it's scaled evenly to that method's own bulk volume, without being relaxed again. The self-consistent run, which gives the work function, has a Gaussian smearing of 0.06 eV, and k-points that span 60 Å or more. In its fixed potential we took the bands and their slopes at 1408 k-points in r²SCAN, on a mesh that is 3 times as fine near the Fermi level. Our own script then continued each level linearly across its cell of that mesh, found the chemical potential at 300 K, and averaged the number of open channels over the electrons' energies. The bulk's values are calculated likewise, along the same direction. The nominal thickness is that of a layer that holds the conductor's atoms at the bulk's mean volume for an atom. The adsorption energy is over the bare film and half of a molecule of H2, at 0 K and with no zero-point energy, so a negative one binds. 1 fΩ m² is 10⁻¹⁵ Ω m², and one quantum is 77.5 µS.", "structure_found_by": "It's a flat cut through the crystal. It keeps r²SCAN's bulk lattice along its plane, in the shortest repeat. PBEsol relaxed all its atoms, both as cut and from a shaken start with no symmetry. The shaken one ended no lower, to within 4 meV, so r²SCAN then relaxed the other. Longer repeats and other packings weren't searched, so it needn't be the lowest form, and a real film might reconstruct or break up. One H atom in each repeat was then set on the upper face at 6 places in turn, and the whole film was shaken and relaxed in PBEsol. Those ended up to 1.16 eV apart, and r²SCAN relaxed the lowest, in any symmetry that it nearly had and that cost it no energy. Other coverages, other orders and starts beneath the face weren't tried. The cover has one atom in each repeat of the bare film, or 7.9 per nm². It's perfectly ordered, so it changes the bands but scatters nothing. Its atoms lie 3.0 Å apart, in rows that are 4.2 Å apart and run at 0° to [001] and 90° to [1-10]. r²SCAN's relaxation has 0.1 eV of smearing, and k-points that span 40 Å or more. With those it also tried a start with parallel moments and one with mixed signs. The cell is 0.006 eV lower with moments, so it was relaxed again with them, and the other methods start from those. Each method's final run also started from larger moments, whose state is taken, with no further relaxation, if it's over 3 meV lower. Another magnetic order may be lower still.", "tests": "Our sums gave free electrons' exact conductance within 1% in one, two and three dimensions, but they can miscount at a node or a small gap, usually upwards, unless the mesh there is very fine. Several metals' bulk conductances are within about 1% of those that a second code, our DFT code, gave by another method, and CoSi's and CuAl2's within 3%. A finer mesh moved most tested bulks' by at most about 1%. In seven films, of Cu, Ru, Mo, NiAl, MoP, CoSi and NbAs, a cutoff of 600 eV, 5 Å more vacuum, denser k-points or a finer mesh for the bands moved r²SCAN's conductance by at most 1.1%, its excess energy by 0.4% and its work function by 0.03 eV (0.7%). ", "lab_check": "The conductance hasn't been checked against measurements. The work functions missed our check, on 24 clean faces of ten elements, in films of 1.5 nm or more, against Derry, Kern and Worth's recommended values (as arXiv:1902.07811 quotes them). On average r²SCAN's were 0.28 eV (5.9%) off, PBEsol's 0.20 eV (4.2%) and RPBE's 0.41 eV (8.7%), mostly too low, where our mark was 5%. Their changes between faces were 38 to 43% off, against a mark of 35%, though about 89% had the right sign.", "doubts": ["Some of these results are doubtful; see the notes after them."], "results": {"r²SCAN": {"ballistic_conductance_along": {"[001]": {"in_quanta_of_2e2_over_h_per_nm_of_width": 7.89, "per_area_of_the_cross_section_per_fOhm_m2": 0.966, "the_bulk's_per_fOhm_m2": 1.27, "over_the_bulk's": 0.763, "over_the_bare_film's": 0.947, "quanta_with_the_chemical_potential_shifted_by_eV": {"-0.2": 8.99, "-0.1": 7.7, "+0.1": 7.47, "+0.2": 8.29}, "percent_in_the_up_spin": 53, "conductivity_over_the_bulk's_if_all_states_had_one_lifetime": 0.619}, "[1-10]": {"in_quanta_of_2e2_over_h_per_nm_of_width": 5.68, "per_area_of_the_cross_section_per_fOhm_m2": 0.696, "the_bulk's_per_fOhm_m2": 1.36, "over_the_bulk's": 0.511, "over_the_bare_film's": 0.819, "quanta_with_the_chemical_potential_shifted_by_eV": {"-0.2": 6.34, "-0.1": 5.79, "+0.1": 5.53, "+0.2": 5.71}, "percent_in_the_up_spin": 50, "conductivity_over_the_bulk's_if_all_states_had_one_lifetime": 0.45}}, "density_of_states_at_the_chemical_potential_per_eV_and_atom_of_the_conductor": 0.638, "the_bulk's_density_of_states": 0.773, "mean_of_the_two_faces'_work_functions_eV": 4.84, "adsorption_energy_eV_per_atom": -0.79, "moments_in_the_atoms'_spheres_muB": {"least": -0.01, "most": 0.36, "sum": 0.48}}, "PBEsol": {"lengths_scaled_by": 0.9978, "ballistic_conductance_along": {"[001]": {"in_quanta_of_2e2_over_h_per_nm_of_width": 8.43, "per_area_of_the_cross_section_per_fOhm_m2": 1.03, "the_bulk's_per_fOhm_m2": 1.28, "over_the_bulk's": 0.808, "over_the_bare_film's": 0.958, "quanta_with_the_chemical_potential_shifted_by_eV": {"-0.2": 8.69, "-0.1": 7.6, "+0.1": 9.31, "+0.2": 8.66}, "conductivity_over_the_bulk's_if_all_states_had_one_lifetime": 0.568}, "[1-10]": {"in_quanta_of_2e2_over_h_per_nm_of_width": 6.05, "per_area_of_the_cross_section_per_fOhm_m2": 0.743, "the_bulk's_per_fOhm_m2": 1.37, "over_the_bulk's": 0.542, "over_the_bare_film's": 0.818, "quanta_with_the_chemical_potential_shifted_by_eV": {"-0.2": 6.67, "-0.1": 5.99, "+0.1": 6.19, "+0.2": 5.91}, "conductivity_over_the_bulk's_if_all_states_had_one_lifetime": 0.426}}, "density_of_states_at_the_chemical_potential_per_eV_and_atom_of_the_conductor": 0.92, "the_bulk's_density_of_states": 0.794, "mean_of_the_two_faces'_work_functions_eV": 4.87, "adsorption_energy_eV_per_atom": -0.92, "moments_in_the_atoms'_spheres_muB": "none"}, "RPBE": {"lengths_scaled_by": 1.0125, "ballistic_conductance_along": {"[001]": {"in_quanta_of_2e2_over_h_per_nm_of_width": 8.44, "per_area_of_the_cross_section_per_fOhm_m2": 1.02, "the_bulk's_per_fOhm_m2": 1.24, "over_the_bulk's": 0.823, "over_the_bare_film's": 0.981, "quanta_with_the_chemical_potential_shifted_by_eV": {"-0.2": 8.76, "-0.1": 7.38, "+0.1": 9.02, "+0.2": 8.22}, "conductivity_over_the_bulk's_if_all_states_had_one_lifetime": 0.58}, "[1-10]": {"in_quanta_of_2e2_over_h_per_nm_of_width": 6.01, "per_area_of_the_cross_section_per_fOhm_m2": 0.727, "the_bulk's_per_fOhm_m2": 1.33, "over_the_bulk's": 0.548, "over_the_bare_film's": 0.837, "quanta_with_the_chemical_potential_shifted_by_eV": {"-0.2": 6.65, "-0.1": 5.82, "+0.1": 6.02, "+0.2": 5.67}, "conductivity_over_the_bulk's_if_all_states_had_one_lifetime": 0.434}}, "density_of_states_at_the_chemical_potential_per_eV_and_atom_of_the_conductor": 1.0, "the_bulk's_density_of_states": 0.855, "mean_of_the_two_faces'_work_functions_eV": 4.66, "adsorption_energy_eV_per_atom": -0.57, "moments_in_the_atoms'_spheres_muB": "none"}}, "agreement_on_the_conductance_per_area": {"[001]": {"range_across_methods_as_percent_of_their_mean": 7, "it_is": "below the bulk's in every method"}, "[1-10]": {"range_across_methods_as_percent_of_their_mean": 7, "it_is": "below the bulk's in every method"}}, "inside_the_film": {"about": "In r²SCAN. The shares of the conductance along [001] weigh each state by its projections on the atoms' spheres, which favour d orbitals.", "layers": 3, "spacings_of_the_top_layers_in_the_bulk_and_here_A": [[2.109, 2.107], [2.109, 2.081]], "the_cover": {"atoms_per_nm2": 7.9, "height_over_the_conductor's_highest_atom_A": 0.98, "bonds_within_1.25_times_its_shortest_A": {"Ru": [1.82, 1.82], "Al": [2.05]}, "percent_of_the_conductance": 0.5}, "percent_of_the_conductance_by_layer_from_the_top": [["AlRu", 34.5], ["AlRu", 29.2], ["AlRu", 35.8]]}, "structure_in_r²SCAN": {"repeat_A": [[2.983, 0.0, 0.0], [0.0, 4.2186, 0.0]], "currents'_directions": {"[001]": [1.0, 0.0, 0.0], "[1-10]": [0.0, 1.0, 0.0]}, "atoms_A": [["Al", 1.497, 1.877, 7.552], ["Ru", 0.005, -0.232, 7.525], ["Al", 1.497, -0.242, 9.618], ["Ru", 0.005, 1.87, 9.621], ["Al", 1.497, 1.854, 11.68], ["Ru", 0.005, -0.244, 11.774], ["H", 1.497, 3.604, 12.751]], "their_moments_muB": [-0.01, 0.32, -0.01, 0.08, 0.0, 0.01, 0.0]}, "notes_on_the_results": {"doubts": ["It has moments in r²SCAN, unlike the bulk in these runs. r²SCAN tends to overestimate a metal's moments, so they may be too large or spurious.", "The methods differ by over half on the largest moment, which is part of their spread."]}, "run_times": ["r²SCAN relaxation of a bulk crystal, in VASP (2 atoms): 20 s on 16 vCPUs (AMD EPYC).", "r²SCAN bands of a bulk crystal, in VASP (2 atoms): 431 s on 16 vCPUs (Intel Xeon).", "PBEsol relaxation of a bulk crystal, in VASP, 2 runs (2 atoms): 6 to 12 s each on 16 vCPUs (AMD EPYC, Intel Xeon).", "PBEsol bands of a bulk crystal, in VASP (2 atoms): 132 s on 16 vCPUs (Intel Xeon).", "RPBE relaxation of a bulk crystal, in VASP, 2 runs (2 atoms): 7 to 16 s each on 16 vCPUs (AMD EPYC).", "RPBE bands of a bulk crystal, in VASP (2 atoms): 176 s on 16 vCPUs (Intel Xeon).", "PBEsol relaxation of a film, in VASP, 9 runs (6 to 7 atoms): 52 to 808 s each on 16 vCPUs (AMD EPYC).", "r²SCAN relaxation of a film, in VASP, 3 runs (6 to 7 atoms): 304 to 616 s each on 16 vCPUs (AMD EPYC).", "r²SCAN single point of a film, in VASP, 6 runs (6 to 7 atoms): 250 to 394 s each on 16 vCPUs (AMD EPYC, Intel Xeon).", "r²SCAN bands of a film, in VASP, 2 runs (6 to 7 atoms): 3,534 to 7,580 s each on 16 vCPUs (AMD EPYC).", "r²SCAN single point of a bulk crystal, in VASP (2 atoms): 220 s on 16 vCPUs (AMD EPYC).", "PBEsol bands of a film, in VASP, 2 runs (6 to 7 atoms): 1,312 to 2,122 s each on 16 vCPUs (AMD EPYC).", "PBEsol single point of a bulk crystal, in VASP (2 atoms): 42 s on 16 vCPUs (AMD EPYC).", "RPBE bands of a film, in VASP, 2 runs (6 to 7 atoms): 1,007 to 3,679 s each on 16 vCPUs (AMD EPYC).", "RPBE single point of a bulk crystal, in VASP (2 atoms): 80 s on 16 vCPUs (AMD EPYC).", "r²SCAN relaxation of a molecule, in VASP, 2 runs (2 atoms): 26 to 31 s each on 16 vCPUs (AMD EPYC).", "r²SCAN single point of a molecule, in VASP (2 atoms): 12 s on 16 vCPUs (AMD EPYC).", "PBEsol single point of a film, in VASP, 2 runs (6 to 7 atoms): 82 to 150 s each on 16 vCPUs (AMD EPYC, Intel Xeon).", "PBEsol relaxation of a molecule, in VASP, 2 runs (2 atoms): 6 to 11 s each on 16 vCPUs (AMD EPYC, Intel Xeon).", "PBEsol single point of a molecule, in VASP (2 atoms): 7 s on 16 vCPUs (AMD EPYC).", "RPBE single point of a film, in VASP, 2 runs (6 to 7 atoms): 88 to 180 s each on 16 vCPUs (AMD EPYC, Intel Xeon).", "RPBE relaxation of a molecule, in VASP, 2 runs (2 atoms): 6 to 25 s each on 16 vCPUs (AMD EPYC).", "RPBE single point of a molecule, in VASP (2 atoms): 8 s on 16 vCPUs (AMD EPYC)."]}